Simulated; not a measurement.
{"formula": "B6O", "space_group": "R-3m", "property": "the elastic constants, and the bulk, shear and Young's moduli", "method": {"name": "small strains, starting from the crystal as relaxed in optB86b-vdW", "program": "VASP 6.6.1", "run_in": "optB86b-vdW", "as_run": ["VASP strained the relaxed crystal, in optB86b-vdW."], "in_general": "The cell is strained slightly along each independent direction, its atoms are relaxed, and the elastic constants are read from the stresses, in the ground state's own method and magnetic order. The moduli are Hill's means for a dense polycrystal at 0 K. They say how a perfect crystal gives at first, and nothing of when it yields or breaks. Our DFT code, VASP or ABINIT gives the forces and stresses, and our own scripts fit the constants to them. Outside our DFT code they also relax the atoms, and they correct VASP's stress for its cutoff."}, "notes": ["VASP strained the relaxed crystal, in optB86b-vdW."], "values": {"bulk_modulus_in_GPa": 228, "shear_modulus_in_GPa": 205, "Young's_modulus_in_GPa": 473}, "structure": {"cell": {"a": 5.389, "c": 12.298}, "sites": [["B", "18h", 0.1105, 0.8895, 0.3873], ["B", "18h", 0.1582, 0.8418, 0.1403], ["O", "6c", 0, 0, 0.1211]], "relaxed_in": "optB86b-vdW", "starting_structure": "a measured one from the Crystallography Open Database"}, "notes_on_the_results": {"notes": ["Elastic constants in GPa (atoms relaxed under strains of about 1%, x along a and y in the plane of a and b): C₁₁ = 581, C₁₂ = 124, C₁₃ = 51.7, C₃₃ = 458, C₄₄ = 175, C₁₄ = 23.6.", "A polycrystal, by Hill's mean: bulk modulus 228 GPa, shear modulus 205 GPa, Young's modulus 473 GPa, Poisson's ratio 0.15."]}, "run_times": {"this_calculation": ["The learned potential PET-OMat, finite-difference Hessian to precondition DFT's relaxation, 4 runs (14 atoms): 9 to 13 s each on 4 vCPUs (Intel Xeon), summing to 44 s.", "VASP, optB86b-vdW relaxation in a fixed cell for the elastic constants, 4 runs (14 atoms, 243 k-points, 3 steps): 1.8 to 2.6 min each on 16 vCPUs, summing to 8.8 min.", "Together these used 2.4 vCPU-hours."]}}